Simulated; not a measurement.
{"formula": "C7H8O3", "space_group": "P2_1/c", "property": "Bader charges", "method": {"name": "r²SCAN+rVV10, with Bader's analysis of the density", "program": "our DFT code", "known_error": "In our tests on over 100 crystals, our DFT code's and VASP's mean charges of an element differed by 0.01 e in the median, and by about 0.3 e at most, in perchlorates, where our DFT code's match a calculation with all the electrons."}, "notes": ["Sites are numbered by element in the order of the structure's list, and are given only where an element's atoms differ by 0.05 e or more.", "A Bader charge is not an oxidation state: in a salt it's usually smaller, and in an alloy it also counts how the atoms share the space.", "Our own script averages the atoms' charges, and gives any maximum of the density on a bond between two like atoms of a non-metal or metalloid to those atoms.", "The remaining notes are on the crystal's structure and ground state.", "In a crystal of molecules, the gap in r²SCAN+rVV10 was typically 35 to 45% narrower than by G₀W₀ in our tests."], "structure": {"cell": {"a": 4.969, "b": 23.429, "c": 5.968, "beta": 120.24}, "sites": [["C", "4e", -0.0217, 0.1191, 0.3705], ["C", "4e", 0.0604, 0.6828, 0.0786], ["C", "4e", 0.0691, 0.5898, 0.9209], ["C", "4e", 0.135, 0.6422, 0.7924], ["C", "4e", 0.1704, 0.1738, 0.8597], ["C", "4e", 0.193, 0.0526, 0.7667], ["C", "4e", 0.2168, 0.1989, 0.6811], ["H", "4e", 0.1272, 0.712, 0.2402], ["H", "4e", 0.2044, 0.6066, 0.3233], ["H", "4e", 0.2709, 0.6329, 0.7006], ["H", "4e", 0.2031, 0.1098, 0.3886], ["H", "4e", 0.276, 0.5625, 0.007], ["H", "4e", 0.3214, 0.1718, 0.068], ["H", "4e", 0.354, 0.0144, 0.0933], ["H", "4e", 0.4166, 0.2227, 0.7066], ["O", "4e", 0.1919, 0.0438, 0.9837], ["O", "4e", 0.3049, 0.6783, 0.0149], ["O", "4e", 0.3862, 0.0313, 0.72]], "relaxed_in": "r²SCAN+rVV10", "starting_structure": "a measured one from the Crystallography Open Database"}, "values": {"mean_charges_e": {"C": 0.34, "H": 0.15, "O": -1.18}, "charges_of_unlike_sites_e": {"C1": 0.0, "C2": 0.45, "C3": 0.01, "C4": 0.48, "C5": -0.11, "C6": 1.65, "C7": -0.08, "H1": 0.07, "H2": 0.02, "H3": 0.07, "H4": 0.06, "H5": 0.09, "H6": 0.12, "H7": 0.65, "H8": 0.1, "O1": -1.23, "O2": -1.07, "O3": -1.26}, "mean_basin_volumes_Å3": {"C": 8.3, "H": 5.5, "O": 15.9}}, "ground_state": {"method": "r²SCAN+rVV10", "program": "our DFT code", "energy_above_hull_meV_per_atom": 249, "magnetic_order": "none"}, "notes_on_the_results": {"notes": ["The remaining notes are on the crystal's structure and ground state.", "Its volume ends 8% smaller than in the measured structure from which it began. The calculation leaves out thermal and zero-point expansion."]}, "run_times": {"this_property": ["Our DFT code, r²SCAN+rVV10 single point with Bader charges (72 atoms, 70 k-points): 71 s on 16 vCPUs (Intel Xeon)."]}}